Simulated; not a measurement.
{"formula": "NaNbSeS", "space_group": "P6_3mc", "property": "refractive index and optical absorption", "method": {"name": "r²SCAN by independent particles, moved to HSE06's gap, without excitons, local fields, phonons or spin–orbit coupling", "program": "dft", "known_error": "In our tests on 54 crystals with direct gaps over 1.2 eV, it missed the refractive index measured below the gap by 3% on average, while Abbe numbers were about a quarter too high, and absorption near the edge was often only half the measured."}, "notes": ["The onsets share the error of HSE06's gap. In our tests on 150 semiconductors to which it gave 1 to 4 eV, HSE06 missed the measured gap by 0.3 eV on average, and was up to about 1 eV too narrow in ionic ones."], "structure": {"cell": {"a": 3.488, "c": 14.518}, "sites": [["Na", "2a", 0, 0, 0], ["Nb", "2a", 0, 0, 0.2387], ["Se", "2b", "1/3", "2/3", 0.3537], ["S", "2b", "1/3", "2/3", 0.1336]], "relaxed_in": "r²SCAN", "starting_structure": "a calculated one from the Open Quantum Materials Database"}, "values": {"refractive_index_at_long_wavelengths": 3.31, "electronic_permittivity": 11.0, "refractive_index_at_589_nm": 4.27, "refractive_index_at_589_nm_by_polarisation": {"across c": 4.72, "along c": 3.27}, "birefringence_at_long_wavelengths": 0.846, "birefringence_at_589_nm": 1.445, "abbe_number": null, "onset_of_direct_absorption_at_1_per_μm_eV": 1.65, "onset_above_band_gap_eV": 0.62, "onset_of_direct_absorption_at_10_per_μm_eV": 1.67, "direct_absorption_at_589_nm_per_μm": 32, "efficiency_of_an_ideal_solar_cell_0.5_μm_thick_by_direct_absorption_percent": 16.0}, "ground_state": {"method": "r²SCAN", "program": "dft", "energy_above_hull_meV_per_atom": 7, "magnetic_order": "none"}, "notes_on_the_results": {"notes": ["Every transition is moved up by 0.23 eV, which makes the least direct gap 1.65 eV, as in HSE06. The band gap in HSE06 is 1.03 eV, and without phonons nothing is absorbed between the two.", "The transition across r²SCAN's least direct gap, at H, is allowed: its Kane energy 2|p|²/m is 2.73 eV, as a mean over polarisations (4.1 across c and 0.00 along c). Several states lie at each end, and the Kane energy is summed over those at one end.", "Some polarisation reaches 1 per μm at 1.65 eV, and at 1.96 eV all of them do, a spread of 0.31 eV. By axis, it is first reached at 1.65 eV across c and 1.96 eV along c.", "Up to 9 eV, the mean ε₂, smoothed by 0.1 eV, has peaks of 14 at 2.3 eV, 11 at 4.6 eV, 12 at 5.6 eV and 6.1 at 7.5 eV.", "Light of 589 nm lies above the direct gap, so the index there is the real part of a complex one, which we haven't tested and which can change fast with the wavelength. The mean index doesn't rise from 656 nm to 486, where it is 4.25 and 3.21, so it has no Abbe number.", "Sunlight (AM1.5G) offers 46.7 mA/cm² above the band gap of 1.03 eV, of which a film 500 nm thick on a mirror, with no reflection at its front, absorbs 24.1 by direct transitions. With only the radiative loss of a perfect absorber with that gap, a film's efficiency would be 16.0%. With so indirect a gap a real film also absorbs with a phonon's help, as silicon does, and could be far more efficient.", "The remaining notes are on the crystal's structure and ground state.", "At its size, the gap in r²SCAN is typically 20 to 40% too narrow, by our tests, and can be under half the real one."]}, "run_times": {"this_property": ["HSE06 single point with band energies (8 atoms, 128 k-points, bands at 4 k-points): 34 s on 16 vCPUs (Intel Xeon).", "HSE06 single point (8 atoms, 128 k-points): 16 s on 16 vCPUs (Intel Xeon).", "r²SCAN single point with independent-particle optics (8 atoms, 300 k-points, 85 bands, k·p interpolation between the k-points): 44 s on 4 vCPUs (Intel Xeon).", "r²SCAN single point with independent-particle optics (8 atoms, 300 k-points, 1 k-point for the optics, 22 empty bands): 20 s on 4 vCPUs (Intel Xeon).", "Together these used 18 vCPU-minutes."]}}